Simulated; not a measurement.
{"formula": "YRhSb", "space_group": "P-62m", "property": "optical response and colour of a metal", "method": {"name": "r²SCAN", "program": "dft", "known_error": "In our tests on 21 metals, its reflectance near 633 nm missed the measured one by 4 percentage points in the median, but by 19 to 28 in copper, TiN and AuAl₂, and in an earlier test by 38 in VN."}, "notes": ["The spectrum is that of independent particles, without local fields or spin–orbit coupling. The free electrons' damping isn't calculated, but taken as 0.1 eV. The transitions between bands are smeared by 0.1 eV, and their lifetimes, which would smooth peaks and dips, are left out.", "A reflectance is a flat surface's at normal incidence, and the colour is that of its mirror reflection in daylight. They and ε are means over polarisations. The film is free-standing and has that mean ε, and the sunlight is AM1.5G. The sphere is far smaller than the wavelength, and a value for a range is a mean over photon energy. The dip is the lowest clear local minimum from 390 to 750 nm, and its place is only rough.", "The lowest plasmon is taken as the first energy at which ε₁ rises through zero with an ε₂ under 2, or under 5 if that zero is sharp. The strongest peak of energy loss can lie far higher. Over 8 eV ε₁ often grazes zero, so the plasmon can be many eV wide, and another zero could have counted. Its energy hasn't been tested against measurement."], "caution": "The crystal's structure or ground state is in some doubt; see the notes after the results.", "values": {"unscreened_plasma_energy_of_free_electrons_eV": 2.35, "least_unscreened_plasma_energy_over_polarisations_eV": 1.96, "polarisation_of_plasmon_and_onset": "along c", "lowest_plasmon_eV": 14.9, "interband_onset_eV": null, "reflectance_percent": {"450 nm": 45, "550 nm": 44, "633 nm": 43, "650 nm": 43}, "permittivity_at_633_nm": {"ε1": 11, "ε2": 14}, "dip_in_reflectance": {"wavelength_nm": 480, "reflectance_percent": 43}, "interband_ε2": {"0.5 eV": 4.8, "0.75 eV": 32, "1 eV": 18, "1.25 eV": 16, "1.5 eV": 21, "2 eV": 15, "3 eV": 17, "5 eV": 10}, "colour_CIELAB": {"L*": 72, "a*": 0, "b*": -1, "C*": 1}, "sunlight_absorbed_by_an_opaque_piece_percent": 52, "daylight_through_a_10_nm_film_percent": 29, "width_of_hyperbolic_range_eV": 0.0, "absorption_of_a_small_sphere_in_water_um2_per_um3": {"400 to 700 nm": 11, "700 to 1350 nm": 4.6}, "mean_interband_ε2_from_800_to_2500_nm": 20}, "structure": {"cell": {"a": 7.438, "c": 3.95}, "sites": [["Y", "3f", 0.3982, 0, 0], ["Rh", "1a", 0, 0, 0], ["Rh", "2d", "1/3", "2/3", 0.5], ["Sb", "3g", 0.7337, 0, 0.5]], "relaxed_in": "r²SCAN", "starting_structure": "a calculated one from the Open Quantum Materials Database"}, "ground_state": {"method": "r²SCAN", "program": "dft", "energy_above_hull_meV_per_atom": 50, "magnetic_order": "none"}, "notes_on_the_results": {"notes": ["The free electrons' plasma energy is 2.35 eV (2.0 across c and 3.0 along c). The plasmon is given for light polarised along c, where the crystal conducts best. That polarisation's ε₁ first rises through zero at 0.44 eV, but with an ε₂ of 15 that is too damped to count as a plasmon. The lowest zero that is sharp, or has little loss, is the plasmon at 14.90 eV.", "Up to 8 eV, the mean ε₂ of the transitions between bands has local peaks of 36 at 0.8 eV, 21 at 1.4 eV and 19 at 2.9 eV. For light polarised along c, the ε₂ of the transitions between bands is already over 1 at 0.3 eV, the lowest energy that is looked at, so no onset is given. A clear window, in which it stays under 1 just above the plasmon, is looked for only where the plasmon lies under 5 eV.", "At 633 nm, depending on the polarisation, it reflects 45% across c and 40% along c, a contrast of 5 points.", "The absorption of a small sphere of it in water has no strong, clear peak between 0.5 and 5 eV, but rises to 44 μm² per μm³ by 5 eV. The sphere's plasmon needs ε₁ near −3.5 and a small ε₂.", "From 4.20 eV to 5.69 eV, ε₁ is negative for one polarisation and positive for another, and that is the widest of several such stretches. But to count as hyperbolic it has to be larger in size than ε₂ in both, and no such range is 0.05 eV wide. Within that stretch it comes nearest at 5.25 eV, where ε is −2.7 + 11i across c and 2.5 + 11i along c.", "The remaining notes are on the crystal's structure and ground state.", "The crystal lies 50 meV per atom above another structure of this formula, one built by analogy with a form of TbRhSb, in space group Pnma."]}, "run_times": {"this_property": ["r²SCAN single point with independent-particle optics (9 atoms, 396 k-points, 151 bands, k·p interpolation between the k-points): 1.8 min on 4 vCPUs (AMD EPYC)."]}}